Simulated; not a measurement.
{"formula": "Sc6GaAl", "space_group": "Pm-3", "property": "relaxed structure and formation energy", "method": {"name": "r²SCAN", "program": "dft", "known_error": "On alloys and other crystals with few anions or none in our tests, it missed measured formation enthalpies by 0.05 eV per atom and volumes by 1.5% on average. Its competing phases and elements may have used any of our builds. Put on one zero, their energies agreed within 0.13 meV per atom in nine of ten, but about one magnetic run in fifty ended in another state."}, "notes": ["A learned potential took the relaxation's first steps, and DFT finished it. No distortion of lower symmetry was looked for, except any that an order of spins or orbitals brings, so the crystal may be unstable against one.", "The hull is built from a list of measured and predicted phases of these elements, in the same method. Most of those were relaxed by a learned potential and then loosely by DFT, which in a few left the potential's cell as it was.", "In our tests the cohesive energies of 22 transition metals missed by 0.4 eV per atom on average, and a compound carries its elements' errors in proportion.", "The states at the Fermi level are averaged over about 0.1 eV.", "The formation energy is relative to hcp Sc (ferromagnetic in r²SCAN, unlike the real metal; the moments lower that metal by about 40 meV per Sc atom), α-Ga and fcc Al.", "Our list of phases has no other structure of this formula, so none was compared."], "values": {"formation_energy_eV_per_atom": -0.254, "energy_above_hull_meV_per_atom": 98, "cohesive_energy_eV_per_atom": 4.08, "band_gap_eV": 0.0, "states_at_fermi_level_per_eV_per_atom": 0.88, "unenhanced_sommerfeld_coefficient_mJ_per_K2_per_mol_of_atoms": 2.08, "density_g_per_cm3": 3.55, "volume_Å3_per_atom": 21.45, "magnetic_order": "none", "dimensions_of_bonding": 3, "is_polar": false, "nearest_neighbours_Å": {"Sc–Sc": 2.76, "Sc–Ga": 3.1, "Sc–Al": 3.11}, "neighbours": {"Sc": "10 Sc (1 at 2.76, 1 at 2.80 and 8 at 3.40 Å), 2 Ga at 3.10 Å and 2 Al at 3.11 Å", "Ga": "12 Sc at 3.10 Å [icosahedron]", "Al": "12 Sc at 3.11 Å [icosahedron]"}, "lowest_mixture_of_other_formulas": [{"formula": "Sc3Al", "space_group": "P6_3/mmc", "share_of_atoms": 0.5, "formation_energy_eV_per_atom": -0.295, "structure_is_from": "the Materials Project"}, {"formula": "Sc2Ga", "space_group": "P6_3/mmc", "share_of_atoms": 0.375, "formation_energy_eV_per_atom": -0.543, "structure_is_by_analogy": true}, {"formula": "Sc", "share_of_atoms": 0.125}], "energy_above_that_mixture_meV_per_atom": 98}, "structure": {"cell": {"a": 5.557}, "sites": [["Sc", "6f", 0.2482, 0, 0.5], ["Ga", "1a", 0, 0, 0], ["Al", "1b", 0.5, 0.5, 0.5]], "relaxed_in": "r²SCAN", "before_relaxation": {"source": "a calculated one from the Alexandria database", "space_group": "Pm-3", "cell": {"a": 5.56}, "sites": [["Sc", "6f", 0.2488, 0, 0.5], ["Ga", "1a", 0, 0, 0], ["Al", "1b", 0.5, 0.5, 0.5]]}}, "notes_on_the_results": {"notes": ["No lower state came from starting with parallel or opposed spins."]}, "run_times": {"relaxation_and_ground_state": ["The learned potential PET-MAD, first guess at the structure, which DFT may not use (8 atoms): 8 s on 4 vCPUs (AMD EPYC).", "r²SCAN single point, 9 runs (8 atoms): from 5 s (250 k-points, light settings) to 33 s (250 k-points, spin-polarised, light settings) on 4 vCPUs (Intel Xeon), summing to 2.0 min.", "r²SCAN single point, 3 runs (16 atoms, spin-polarised, light settings): from 8 s (5×5×5 k-mesh) to 13 s (128 k-points) on 16 vCPUs (Intel Xeon), summing to 30 s.", "r²SCAN relaxation (8 atoms, 250 k-points, 5 steps): 12 s on 4 vCPUs (Intel Xeon).", "r²SCAN single point with band energies (8 atoms, 250 k-points, bands at 98 k-points): 15 s on 4 vCPUs (Intel Xeon).", "Together these used 18 vCPU-minutes."]}}